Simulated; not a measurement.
{"material": "amorphous Si₆₄Al₃₁Mg₅ oxide", "family": "silicate glasses and oxynitrides", "design": {"base": "Si", "second": "Al", "second_percent": 31, "third": "Mg", "third_percent": 5, "fourth": null, "fourth_percent": 0, "nitrogen": 0}, "nominal_atomic_percent": {"Al": 11.09, "Mg": 1.79, "O": 64.22, "Si": 22.9}, "method": "One cell of this glass, which learned potentials quenched from the melt and DFT then relaxed. One cell's values scatter about the glass's. Springs kept the hot anions from pairing. So fast a quench leaves more disorder than a real glass has, and the composition may really crystallise or unmix. VASP then calculated the cells in r²SCAN+rVV10 at one k-point, without spin. A cell counts as relaxed if no force is over 0.15 eV/Å. A learned potential proposes how the ions follow a strain or a field, and directions in which it slides are pinned. That can leave one cell's modulus a fifth too high. The moduli are Voigt's averages, an upper bound. Neighbours are counted within 1.32 times the cation's usual distance to its three nearest anions, and their means are over the cations. The mean bond length averages each kind of bond's median. The formation energy is from the elements' crystals and molecules, whose runs had their own cutoff and k-meshes, with no correction. The electrons' responses are plain r²SCAN's. The spectrum is of independent electrons on a finer mesh, with the empty bands raised by HSE06's shift. Tauc's line is fitted where α is 30,000 to 200,000 per cm, and no gap is given where it ends well below the cells' lowest transitions. The index is at 633 nm, from ε∞ in a finite field, with that spectrum's dispersion.", "check_against_measurements": {"summary": "Against measurements on dense films and bulk glasses of oxides and oxynitrides, this method's mean error, and its root-mean-square error in a change, were: density 1% low and 5% (45 cases); Young's modulus 18% low and 21% (29 cases); index 1% high and 3% (34 cases); dielectric constant κ 3% low and 37% (76 cases); Tauc gap 13% low and 23% (31 cases, and 1 with no value). Over amorphous materials of all sorts, they were 1% high and 2% for 50 bond lengths, and 1% high and 13% for 53 coordination numbers. No formation energy or thermal conductivity was compared.", "properties": {"density": {"bar": "met", "least_change_taken_as_resolved": "12%"}, "Young's modulus": {"bar": "missed, with an error in a change of 21% (23% among films), against a bar of 11% and 64% for predicting no change", "least_change_taken_as_resolved": "26%"}, "refractive index": {"bar": "missed, with an error in a change of 4.1% among films, against a bar of 3.5% and 19% for predicting no change", "least_change_taken_as_resolved": "7%"}, "dielectric constant κ": {"bar": "missed, with an error in a change of 37% (45% among films), against a bar of 15% and 90% for predicting no change", "least_change_taken_as_resolved": "57%"}, "Tauc gap": {"bar": "missed, with an error in a change of 23%, against a bar of 9% and 39% for predicting no change", "least_change_taken_as_resolved": "26%"}, "mean bond length": {"bar": "missed, with an error in a change of 2.7% among films, against a bar of 2% and 22% for predicting no change", "least_change_taken_as_resolved": "4%"}, "mean coordination number": {"bar": "missed, with an error in a change of 13% (15% among films), against a bar of 10% and 69% for predicting no change", "least_change_taken_as_resolved": "17%"}}}, "atoms_in_the_cell": {"Al": 10, "Mg": 2, "O": 63, "Si": 23}, "density_g_per_cm3": 2.438, "youngs_modulus_gpa": 69.279, "mean_coordination": 4.114, "mean_bond_length_angstrom": 1.698, "formation_energy_ev_per_atom": -2.977, "static_dielectric_constant": 4.808, "refractive_index": 1.517, "tauc_gap_ev": 6.59, "bulk_modulus_gpa": 46.53, "shear_modulus_gpa": 27.671, "electronic_dielectric_constant": 2.274, "hse06_gap_between_levels_at_gamma_ev": 6.15, "failures": [], "structure_from_the_learned_potential": {"cubic_cell_side_angstrom": 11.063, "positions_angstrom": {"Al": [[0.32, 6.047, 1.803], [6.347, 5.182, 4.081], [3.323, 8.738, 6.559], [0.303, 4.812, 4.723], [8.525, 0.177, 1.796], [9.693, 0.138, 10.467], [3.199, 0.825, 7.635], [8.756, 5.912, 6.175], [9.476, 3.392, 8.137], [7.243, 6.655, 10.374]], "Mg": [[0.636, 0.77, 8.643], [9.144, 8.057, 0.914]], "O": [[10.788, 4.451, 1.467], [7.047, 2.386, 4.6], [10.703, 1.778, 1.795], [4.612, 5.237, 4.276], [1.035, 8.341, 9.405], [9.183, 10.623, 3.275], [2.703, 6.336, 9.789], [8.886, 2.846, 6.598], [2.252, 2.013, 1.225], [11.026, 9.939, 7.73], [4.005, 10.574, 6.711], [7.52, 4.769, 5.393], [4.321, 1.977, 8.175], [3.148, 7.079, 2.995], [0.709, 8.449, 3.151], [6.364, 3.189, 7.092], [6.582, 1.967, 9.511], [0.037, 2.792, 8.268], [7.779, 7.225, 6.522], [3.633, 8.454, 8.234], [5.251, 8.469, 2.667], [4.489, 3.504, 0.696], [1.828, 1.707, 7.084], [4.136, 8.198, 5.157], [9.209, 9.984, 0.598], [1.15, 7.088, 0.668], [5.093, 5.902, 1.777], [6.31, 3.913, 2.72], [2.007, 4.105, 10.923], [7.018, 6.6, 3.353], [7.14, 1.063, 2.396], [0.492, 10.638, 4.431], [0.333, 0.692, 10.655], [1.616, 8.321, 6.61], [5.022, 10.332, 9.168], [9.888, 8.533, 4.743], [6.725, 7.462, 8.97], [6.084, 9.065, 6.969], [9.917, 7.02, 2.353], [6.423, 5.243, 10.862], [9.272, 5.196, 7.823], [2.821, 4.499, 2.335], [8.773, 3.176, 2.747], [9.33, 10.789, 5.979], [0.021, 3.369, 3.861], [0.999, 4.246, 6.178], [2.5, 10.853, 8.925], [1.205, 10.737, 1.845], [6.396, 0.595, 7.331], [8.772, 3.333, 9.697], [7.137, 7.599, 0.876], [8.404, 9.296, 8.071], [8.537, 1.201, 0.162], [10.064, 6.054, 5.032], [0.258, 5.418, 9.46], [2.956, 9.737, 3.44], [0.785, 6.077, 3.563], [9.532, 0.457, 8.724], [10.458, 7.344, 7.816], [3.131, 8.844, 10.744], [9.081, 6.726, 10.166], [7.026, 3.085, 0.722], [2.312, 4.095, 8.352]], "Si": [[7.313, 2.536, 2.973], [6.177, 7.24, 2.153], [3.54, 9.606, 9.347], [5.899, 1.987, 8.068], [3.884, 8.412, 3.6], [10.032, 6.217, 8.92], [3.825, 5.63, 2.937], [7.484, 3.172, 5.927], [1.326, 3.253, 7.363], [10.361, 3.25, 2.452], [0.926, 1.064, 1.099], [2.024, 7.636, 10.504], [10.652, 7.369, 3.832], [9.444, 10.388, 7.535], [1.348, 9.905, 3.233], [7.739, 2.449, 10.512], [1.838, 4.987, 9.601], [7.257, 8.185, 7.654], [2.908, 3.493, 1.028], [9.972, 10.169, 4.583], [5.447, 10.384, 7.569], [5.908, 4.27, 0.981], [0.609, 8.434, 7.838]]}}, "structure_relaxed_by_dft": {"cubic_cell_side_angstrom": 11.033, "positions_angstrom": {"Al": [[0.306, 6.022, 1.795], [6.333, 5.162, 4.086], [3.326, 8.708, 6.539], [0.306, 4.801, 4.705], [8.479, 0.167, 1.779], [9.664, 0.134, 10.432], [3.186, 0.827, 7.596], [8.728, 5.888, 6.152], [9.455, 3.37, 8.112], [7.226, 6.631, 10.347]], "Mg": [[0.636, 0.779, 8.613], [9.133, 8.031, 0.894]], "O": [[10.737, 4.431, 1.458], [7.008, 2.369, 4.586], [10.675, 1.762, 1.788], [4.601, 5.227, 4.277], [1.028, 8.329, 9.375], [9.148, 10.588, 3.249], [2.713, 6.33, 9.775], [8.876, 2.802, 6.576], [2.25, 1.993, 1.219], [10.988, 9.926, 7.698], [3.996, 10.546, 6.685], [7.515, 4.741, 5.38], [4.31, 1.969, 8.147], [3.141, 7.072, 2.978], [0.712, 8.425, 3.165], [6.367, 3.189, 7.091], [6.551, 1.969, 9.516], [0.05, 2.79, 8.262], [7.749, 7.194, 6.504], [3.616, 8.431, 8.217], [5.246, 8.46, 2.649], [4.481, 3.483, 0.696], [1.825, 1.714, 7.045], [4.144, 8.172, 5.141], [9.172, 9.95, 0.581], [1.126, 7.069, 0.663], [5.082, 5.889, 1.775], [6.284, 3.905, 2.722], [2.0, 4.094, 10.898], [7.004, 6.579, 3.356], [7.089, 1.041, 2.379], [0.48, 10.625, 4.424], [0.334, 0.675, 10.616], [1.616, 8.309, 6.577], [5.012, 10.308, 9.146], [9.856, 8.513, 4.747], [6.702, 7.446, 8.953], [6.072, 9.045, 6.942], [9.884, 7.003, 2.347], [6.403, 5.219, 10.823], [9.253, 5.169, 7.785], [2.813, 4.484, 2.335], [8.748, 3.147, 2.77], [9.28, 10.775, 5.955], [0.041, 3.351, 3.852], [0.986, 4.264, 6.176], [2.487, 10.832, 8.888], [1.195, 10.688, 1.832], [6.399, 0.601, 7.325], [8.751, 3.331, 9.67], [7.133, 7.569, 0.876], [8.386, 9.266, 8.056], [8.526, 1.205, 0.173], [10.034, 6.038, 5.011], [0.27, 5.407, 9.418], [2.95, 9.728, 3.444], [0.788, 6.053, 3.542], [9.49, 0.476, 8.695], [10.427, 7.328, 7.78], [3.116, 8.836, 10.729], [9.06, 6.701, 10.128], [7.03, 3.085, 0.752], [2.33, 4.086, 8.33]], "Si": [[7.277, 2.518, 2.95], [6.171, 7.222, 2.152], [3.528, 9.588, 9.327], [5.889, 1.989, 8.063], [3.881, 8.403, 3.588], [10.008, 6.195, 8.881], [3.811, 5.62, 2.938], [7.473, 3.144, 5.909], [1.33, 3.256, 7.344], [10.33, 3.228, 2.45], [0.923, 1.047, 1.09], [2.013, 7.628, 10.483], [10.617, 7.35, 3.829], [9.403, 10.374, 7.51], [1.342, 9.884, 3.235], [7.724, 2.451, 10.499], [1.848, 4.981, 9.576], [7.235, 8.16, 7.634], [2.902, 3.475, 1.031], [9.929, 10.148, 4.567], [5.439, 10.361, 7.547], [5.891, 4.264, 0.99], [0.605, 8.421, 7.805]]}}, "run_times": ["melt and quench on the learned potential PET-MAD-S 1.6 (with VASP's single points, to correct its pressure), 6 runs (98 to 103 atoms): 5,614 to 14,875 s each on 4 vCPUs (AMD EPYC).", "r²SCAN+rVV10 relaxation in VASP, 6 runs (98 to 103 atoms): 253 to 376 s each on 16 vCPUs (AMD EPYC, Intel Xeon).", "r²SCAN response to a field in VASP, 4 runs (98 to 103 atoms): 620 to 1,211 s each on 16 vCPUs (AMD EPYC, Intel Xeon).", "r²SCAN response to a field in VASP (again, by damped steps, as the Born charges had missed their sum rule), 4 runs (98 to 103 atoms): 965 to 1,808 s each on 16 vCPUs (AMD EPYC, Intel Xeon).", "r²SCAN+rVV10 force constants in VASP, 4 runs (98 to 103 atoms): 396 to 590 s each on 16 vCPUs (AMD EPYC, Intel Xeon).", "r²SCAN+rVV10 elastic constants in VASP, 6 runs (98 to 103 atoms): 452 to 1,041 s each on 16 vCPUs (AMD EPYC, Intel Xeon).", "HSE06 levels in VASP, 4 runs (98 to 103 atoms): 117 to 146 s each on 16 vCPUs (AMD EPYC).", "r²SCAN optical spectrum in VASP, 4 runs (98 to 103 atoms): 517 to 740 s each on 16 vCPUs (AMD EPYC)."]}